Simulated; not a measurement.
{"material": "amorphous B₇₆N₂₄ at 2.393 g/cm³", "family": "covalent amorphous films", "design": {"base": "B", "second": "N", "second_percent": 24, "third": null, "third_percent": 0, "fourth": null, "fourth_percent": 0, "packing": 81}, "nominal_atomic_percent": {"B": 76.0, "N": 24.0}, "method": "Learned potentials (NEPs) cooled 6 melts of about 100 atoms (starting temperature 3200 to 3600 K) at 7 to 29 K/ps, at the design's density. Of several coolings of each, the amorphous one of lowest energy was annealed by the learned potential PET-MAD. The amorphous ones were 5 from NEP89. r²SCAN+rVV10 then relaxed each glass's atoms at 0 K. Springs hindered gas molecules from forming while it was hot, and where there is Si they also hinder any O from bonding to C or H. The density is an input. So fast a quench leaves far more dangling bonds than a real film has, and the composition may really crystallise or unmix. VASP then calculated the cells in r²SCAN+rVV10 at one k-point, without spin. A cell counts as relaxed if no force is over 0.15 eV/Å. A learned potential proposes how the ions follow a strain or a field, and directions in which it slides are pinned. That can leave one cell's modulus a fifth too high. The moduli are Voigt's averages, an upper bound. Neighbours are counted within 0.4 Å of the sum of their covalent radii but not across four-membered rings, and their means are over the atoms other than hydrogen. The mean bond length averages each kind of bond's median, and leaves out bonds to hydrogen. The formation energy is from the elements' crystals and molecules, whose runs had their own cutoff and k-meshes, with no correction. The electrons' responses are plain r²SCAN's. The spectrum is of independent electrons on a finer mesh, with the empty bands raised by HSE06's shift. The index is at 633 nm, from ε∞ in a finite field, with that spectrum's dispersion. A defect's absorption can pull a cell's index below √ε∞.", "check_against_measurements": {"summary": "Against measurements on deposited films, at their measured densities, this method's mean error, and its root-mean-square error in a change, were: Young's modulus 15% high and 31% (9 cases, and 4 with no value); index 31% high and 76% (10 cases, and 7 with no value); dielectric constant κ 4% low and 23% (13 cases, and 1 with no value). Over amorphous materials of all sorts, they were 1% high and 2% for 50 bond lengths, and 1% high and 13% for 53 coordination numbers. The index did no better than predicting no change. No formation energy or thermal conductivity was compared.", "properties": {"Young's modulus": {"bar": "missed, with an error in a change of 31%, against a bar of 22% and 143% for predicting no change", "least_change_taken_as_resolved": "37%"}, "dielectric constant κ": {"bar": "missed, with an error in a change of 23%, against a bar of 15% and 40% for predicting no change", "least_change_taken_as_resolved": "27%"}, "mean bond length": {"bar": "missed, with an error in a change of 2.7% among films, against a bar of 2% and 22% for predicting no change", "least_change_taken_as_resolved": "4%"}, "mean coordination number": {"bar": "missed, with an error in a change of 13% (15% among films), against a bar of 10% and 69% for predicting no change", "least_change_taken_as_resolved": "17%"}}, "failed": {"refractive index": "an error in a change of 76%, against a bar of 3.5% and 18% for predicting no change"}}, "caution": "Some of these results are doubtful; see the notes after them.", "density_g_per_cm3": {"mean": 2.393, "standard_error": 0.0, "cells": 4}, "youngs_modulus_gpa": {"mean": 315.265, "standard_error": 15.404, "cells": 4}, "mean_coordination": {"mean": 4.505, "standard_error": 0.099, "cells": 4}, "mean_bond_length_angstrom": {"mean": 1.684, "standard_error": 0.009, "cells": 4}, "formation_energy_ev_per_atom": {"mean": -0.249, "standard_error": 0.009, "cells": 4}, "pressure_gpa": {"mean": -4.357, "standard_error": 2.146, "cells": 4}, "reuss_lower_bound_on_youngs_modulus_gpa": 291.845, "neighbours": {"B": {"B": {"number": 3.796, "median_distance_angstrom": 1.788}, "N": {"number": 1.066, "median_distance_angstrom": 1.501}}, "N": {"B": {"number": 3.375, "median_distance_angstrom": 1.501}}}, "notes_on_the_results": {"remarks": ["1 of the 6 melts ended with crystallites or stacked layers, and is left out.", "Cell 1 gave no relaxation. The relaxation stalled.", "Cell 2 gave no response to a field. The electrons didn't reach self-consistency.", "Cell 3 gave no response to a field. Its ε∞ was very uneven or far too large, as a level in the gap can make it, and is left out.", "HSE06's highest filled and lowest empty levels at Γ, which may be a defect's, lie 0.68, 0.77 eV apart in the cells. It puts the six levels on each side of the gap 0.52 eV further apart, on average, than r²SCAN does."]}, "run_times": ["melt and quenches on learned NEPs in LAMMPS, and an anneal on PET-MAD-S 1.6, 6 runs (100 atoms): 3,019 to 3,455 s each on 4 vCPUs (Intel Xeon).", "r²SCAN+rVV10 relaxation in VASP, 5 runs (100 atoms): 280 to 943 s each on 16 vCPUs (AMD EPYC, Intel Xeon).", "r²SCAN response to a field in VASP, with no result: 4,166 s on 16 vCPUs (AMD EPYC).", "r²SCAN+rVV10 elastic constants in VASP, 4 runs (100 atoms): 737 to 1,116 s each on 16 vCPUs (AMD EPYC).", "HSE06 levels in VASP, 2 runs (100 atoms): 65 to 125 s each on 16 vCPUs (AMD EPYC).", "r²SCAN optical spectrum in VASP, 2 runs (100 atoms): 190 to 654 s each on 16 vCPUs (AMD EPYC, Intel Xeon).", "r²SCAN response to a field in VASP (100 atoms): 644 s on 16 vCPUs (Intel Xeon).", "r²SCAN+rVV10 force constants in VASP (100 atoms): 594 s on 16 vCPUs (AMD EPYC)."]}